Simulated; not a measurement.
{"formula": "PdZn", "space_group": "P4/mmm", "property": "optical response and colour of a metal", "method": {"name": "r²SCAN", "program": "dft", "known_error": "In our tests on 21 metals, its reflectance near 633 nm missed the measured one by 4 percentage points in the median, but by 19 to 28 in copper, TiN and AuAl₂, and in an earlier test by 38 in VN."}, "notes": ["The spectrum is that of independent particles, without local fields or spin–orbit coupling. The free electrons' damping isn't calculated, but taken as 0.1 eV. The transitions between bands are smeared by 0.1 eV, and their lifetimes, which would smooth peaks and dips, are left out.", "A reflectance is a flat surface's at normal incidence, and the colour is that of its mirror reflection in daylight. They and ε are means over polarisations. The film is free-standing and has that mean ε, and the sunlight is AM1.5G. The sphere is far smaller than the wavelength, and a value for a range is a mean over photon energy.", "The lowest plasmon is taken as the first energy at which ε₁ rises through zero with an ε₂ under 2, or under 5 if that zero is sharp.", "The remaining notes are on the crystal's structure and ground state.", "A real form can lie above another if it is made at high pressure or temperature. DFT can also misrank two forms, as r²SCAN puts rutile above anatase, and hcp Co above bcc."], "caution": "The crystal's structure or ground state is in some doubt; see the notes after the results.", "values": {"unscreened_plasma_energy_of_free_electrons_eV": 7.46, "least_unscreened_plasma_energy_over_polarisations_eV": 6.29, "polarisation_of_plasmon_and_onset": "across c", "lowest_plasmon_eV": null, "interband_onset_eV": null, "reflectance_percent": {"450 nm": 48, "550 nm": 53, "633 nm": 64, "650 nm": 66}, "permittivity_at_633_nm": {"ε1": -6.6, "ε2": 8.5}, "interband_ε2": {"0.5 eV": 33, "0.75 eV": 18, "1 eV": 11, "1.25 eV": 8.2, "1.5 eV": 7.4, "2 eV": 7.9, "3 eV": 8.1, "5 eV": 7.1}, "plasmonic_quality_−ε1/ε2_at_633_nm": 0.77, "colour_CIELAB": {"L*": 78, "a*": 6, "b*": 6, "C*": 9}, "sunlight_absorbed_by_an_opaque_piece_percent": 30, "daylight_through_a_10_nm_film_percent": 42, "width_of_hyperbolic_range_eV": 0.0, "absorption_of_a_small_sphere_in_water_um2_per_um3": {"400 to 700 nm": 28, "700 to 1350 nm": 4.1}, "mean_interband_ε2_from_800_to_2500_nm": 14}, "structure": {"cell": {"a": 3.093, "c": 2.911}, "sites": [["Pd", "1a", 0, 0, 0], ["Zn", "1d", 0.5, 0.5, 0.5]], "relaxed_in": "r²SCAN", "starting_structure": "a calculated one from the Open Quantum Materials Database"}, "ground_state": {"method": "r²SCAN", "program": "dft", "energy_above_hull_meV_per_atom": 9, "magnetic_order": "none"}, "notes_on_the_results": {"notes": ["The free electrons' plasma energy is 7.46 eV (8.0 across c and 6.3 along c). The plasmon is given for light polarised across c, where the crystal conducts best. That polarisation's ε₁ first rises through zero at 3.89 eV, but with an ε₂ of 5.3 that is too damped to count as a plasmon. That polarisation has no plasmon up to 24 eV.", "Up to 8 eV, the mean ε₂ of the transitions between bands has local peaks of 35 at 0.4 eV, 9.4 at 2.6 eV and 7.3 at 4.8 eV. For light polarised across c, the ε₂ of the transitions between bands is already over 1 at 0.3 eV, the lowest energy that is looked at, so no onset is given.", "At 633 nm, by axis, ε is −8.5 + 6.4i across c and −2.8 + 13i along c. Depending on the polarisation, it reflects 70% across c and 51% along c, a contrast of 18 points by the unrounded values.", "Between 0.5 and 5 eV, a small sphere of it in water absorbs with its most prominent peak at 3.80 eV, where its cross-section for each volume is 57 μm² per μm³ and ε is −1.1 + 6.2i for the polarisation that absorbs most. The sphere's plasmon needs ε₁ near −3.5 and a small ε₂.", "From 4.82 eV to 5.12 eV, ε₁ is negative for one polarisation and positive for another, and that is the widest of several such stretches. But to count as hyperbolic it has to be larger in size than ε₂ in both, and no such range is 0.05 eV wide. Within that stretch it comes nearest at 5.07 eV, where ε is −0.75 + 6.3i across c and 1.1 + 8.7i along c.", "The remaining notes are on the crystal's structure and ground state.", "The crystal's relaxation began in space group Pmma with 4 atoms in the primitive cell, and ended within 0.03 Å of the higher symmetry of space group P4/mmm.", "The crystal lies 9 meV per atom above another structure of this formula, one from the Materials Project in space group P4/mmm too, with much the same sites.", "The lower structure of this formula is probably the crystal itself, calculated on other k-points, so the energy above the hull may be only their error."]}, "run_times": {"this_property": ["r²SCAN single point with independent-particle optics (2 atoms, 1,960 k-points, 490-point k-mesh for the optics, 31 bands, k·p interpolation between the k-points): 29 s on 4 vCPUs (Intel Xeon)."]}}